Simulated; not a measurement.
{"formula": "Ba2SrNbO6", "space_group": "C2/m", "property": "electric field gradients and quadrupole couplings", "method": {"name": "r²SCAN", "program": "dft", "known_error": "In our tests on 74 crystals, none a known magnet or with a U, 83 quadrupole couplings lay typically 10% from the measured ones, but small ones can be far off, and in four salts with nearly degenerate d orbitals Fe's Mössbauer splittings were mostly 1.6 to 3 times too large."}, "notes": ["The gradients are for atoms at rest. Vzz is the tensor's principal value of largest size. A coupling is the size of eQVzz/h, for the isotope's tabulated quadrupole moment Q (Stone, IAEA, INDC(NDS)-0833, 2021). A site's number counts its element's sites in the structure's order.", "The gradients are those of the magnetic state, whose order, uneven filling of the orbitals or slight distortion can give a site a gradient or an asymmetry that the structure's symmetry forbids. Where it makes a site's atoms differ, the largest is given. An NQR line leaves out the hyperfine field of that order, which would split it.", "The remaining notes are on the crystal's structure and ground state.", "r²SCAN can give a metal moments that are too large, or that the real one lacks, and can choose the wrong order."], "caution": "Some of these results are doubtful; see the notes after them.", "structure": {"cell": {"a": 10.529, "b": 6.097, "c": 6.206, "beta": 124.59}, "sites": [["Ba", "4i", 0.2456, 0, 0.7343], ["Sr", "2a", 0, 0, 0], ["Nb", "2d", 0, 0.5, 0.5], ["O", "4i", 0.2792, 0, 0.1958], ["O", "8j", 0.0485, 0.2708, 0.3282]], "relaxed_in": "r²SCAN", "starting_structure": "a calculated one from the Alexandria database"}, "values": {"sites": {"Ba": {"Vzz_1e21_V_per_m2": -5.0, "asymmetry": 0.92, "isotope": "137Ba", "quadrupole_coupling_size_MHz": 28.5, "highest_NQR_line_MHz": 16.2}, "Sr": {"Vzz_1e21_V_per_m2": -3.86, "asymmetry": 0.04, "isotope": "87Sr", "quadrupole_coupling_size_MHz": 28.5, "highest_NQR_line_MHz": 4.74}, "Nb": {"Vzz_1e21_V_per_m2": -1.47, "asymmetry": 0.56, "Vzz_axis": "at 46° to its shortest bond (to O)", "isotope": "93Nb", "quadrupole_coupling_size_MHz": 11.4, "highest_NQR_line_MHz": 1.84}, "O1": {"Vzz_1e21_V_per_m2": -3.73, "asymmetry": 0.44, "isotope": "17O", "quadrupole_coupling_size_MHz": 2.31, "highest_NQR_line_MHz": 0.669}, "O2": {"Vzz_1e21_V_per_m2": -3.11, "asymmetry": 0.92, "isotope": "17O", "quadrupole_coupling_size_MHz": 1.93, "highest_NQR_line_MHz": 0.517}}}, "ground_state": {"method": "r²SCAN", "program": "dft", "energy_above_hull_meV_per_atom": 93, "magnetic_order": "ferromagnetic", "kind_of_order_is_decided_in_this_method": false}, "notes_on_the_results": {"notes": ["By Löwdin's projections, Nb's d orbitals hold 3.04 electrons, and dxy + dx²−y² − (dxz + dyz)/2 − dz² is 0.00, with z along the axis of Vzz. These counts move charge from anions to cations, so they compare only between sites with like neighbours, and to about 0.03 electron. A positive imbalance makes Vzz more positive, but uneven p orbitals, which aren't counted, often outweigh it.", "At Ba, Sr, O1 and O2, a coarser mesh of k-points may change the gradient by up to a quarter, or by 0.04 × 10²¹ V/m² where it is small.", "Where the asymmetry is near 1, Vzz's sign and axis say little.", "The remaining notes are on the crystal's structure and ground state.", "The magnetic order is undecided, since the lowest states are too close to rank with confidence.", "The crystal's carriers and moments are those of holes in its anions' p bands. A functional without exact exchange spreads such holes too far, and so can a hybrid on the same symmetric structure. A real crystal would probably trap them, on single anions or in bonds between two, and not be a magnetic metal."]}, "run_times": {"this_property": ["r²SCAN single point with electric field gradients, 2 runs (10 atoms, spin-polarised): 66 s (1,210 k-points) and 1.9 min (2,548 k-points) on 16 vCPUs (AMD EPYC).", "r²SCAN single point (10 atoms, 8×8×8 k-mesh, spin-polarised): 40 s on 16 vCPUs (AMD EPYC).", "Together these used 59 vCPU-minutes."]}}